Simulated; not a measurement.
{"formula": "Fe3Al2", "space_group": "Fdd2", "property": "plasma frequency and Fermi velocity", "method": {"name": "r²SCAN", "program": "The DFT code and BoltzTraP2 26.3.1", "known_error": "In our tests on 28 metals, its plasma frequencies missed the measured ones by 13% in the median and were mostly too high, most of all in the magnets Fe and FeSn, at 1.7 and 2.6 times the measured."}, "notes": ["BoltzTraP2 interpolated the bands from 828 irreducible k-points. The sums over the Fermi surface are at 300 K, without spin–orbit coupling. The plasma frequency is Drude's, unscreened. All electrons are taken to have one mean free path λ, which isn't calculated. Correlations that make electrons heavier are left out.", "These are the figures of the magnetic order that is given, and can change much with that order.", "The remaining notes are on the crystal's structure and ground state.", "r²SCAN puts the magnetic metals Cr, Fe and Co too low in energy beside many of their compounds, so one that has been made can seem unstable, most of all where that element is among its competing phases.", "r²SCAN can give a metal moments that are too large, or that the real one lacks, and can choose the wrong order."], "structure": {"cell": {"a": 8.737, "b": 12.414, "c": 4.671}, "sites": [["Fe", "8a", 0, 0, 0], ["Fe", "16b", 0.0333, 0.0983, 0.4624], ["Al", "16b", 0.0264, 0.1985, 0.9391]], "relaxed_in": "r²SCAN", "starting_structure": "a calculated one from the Alexandria database"}, "values": {"plasma_frequency_eV": 4.1, "rms_fermi_velocity_1e5_m_per_s": 4.1, "resistivity_times_mean_free_path_1e-16_ohm_m2": 16.5, "lowest_plasma_frequency_eV": 3.88, "highest_plasma_frequency_eV": 4.42, "resistivity_times_mean_free_path_along_best_axis_1e-16_ohm_m2": 13.9, "resistivity_times_mean_free_path_along_worst_axis_1e-16_ohm_m2": 20.3, "spin_polarisation_of_current_percent": 65}, "ground_state": {"method": "r²SCAN", "program": "dft", "energy_above_hull_meV_per_atom": 82, "magnetic_order": "ferromagnetic"}, "notes_on_the_results": {"notes": ["The plasma frequency is 4.42 eV along b, 3.95 along c and 3.88 along a, with a root mean square of 4.10.", "The resistivity times λ is 13.9 × 10⁻¹⁶ Ω m² along c, 16.3 along b and 20.3 along a, with a harmonic mean of 16.5.", "The mean plasma frequency is 3.72 eV for the majority spin and 1.71 eV for the minority spin, which add in squares. In these sums the two spins have 0.10 and 0.38 states per eV and atom, with root-mean-square velocities of 8.23 and 1.92 × 10⁵ m/s. With one relaxation time, the current's spin polarisation is 65%, in favour of the majority spin."]}, "run_times": {"this_property": ["r²SCAN single point with band energies, 6 runs (10 atoms, 768 k-points, spin-polarised): from 33 s (bands at 121 k-points) to 50 s (bands at 320 k-points) on 16 vCPUs (AMD EPYC), summing to 4.1 min.", "BoltzTraP2, band interpolation and Boltzmann transport, 3 runs (10 atoms, 11 bands): from 16 s (121 irreducible k-points) to 26 s (828 irreducible k-points) on 4 vCPUs (AMD EPYC), summing to 58 s.", "Together these used 70 vCPU-minutes."]}}